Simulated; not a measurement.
{"formula": "CoAsS", "space_group": "Pmn2_1", "property": "a calculation that gave no result", "of": {"calculation": "the study of a defect in DD-RSH-CAM", "settings": {"put": "vacancy", "on": "As"}}, "method": {"name": "the study of a defect in DD-RSH-CAM, for the crystal as relaxed in r²SCAN", "program": "dft"}, "caution": "The crystal's structure or ground state is in some doubt; see the notes after the results.", "structure": {"cell": {"a": 3.467, "b": 4.585, "c": 5.546}, "sites": [["Co", "2a", 0, 0.2388, 0], ["As", "2a", 0, 0.4585, 0.3758], ["S", "2a", 0, 0.0512, 0.6258]], "relaxed_in": "r²SCAN", "starting_structure": "a measured one from the Crystallography Open Database"}, "ground_state": {"method": "r²SCAN", "program": "dft", "energy_above_hull_meV_per_atom": 0, "magnetic_order": "none"}, "notes_on_the_results": {"notes": ["In r²SCAN the crystal has almost no gap, so it has no permittivity from which to take a share of exact exchange.", "The remaining notes are on the crystal's structure and ground state.", "The crystal's relaxation began in space group P2_1 with 6 atoms in the primitive cell, and ended within 0.03 Å of the higher symmetry of space group Pmn2_1.", "In r²SCAN, a gap as narrow as this crystal's is often half the real one, or less."]}}